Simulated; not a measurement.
{"material": "Zr₃Si₂ on InP(110)", "family": "metallic compounds on III–V and II–VI semiconductors", "design": {"semiconductor": "InP", "face": "(110)", "contact": "Zr3Si2"}, "name": "Zr₃Si₂ on InP(110)", "semiconductor": "InP", "semiconductor_face": "(110)", "contact": "Zr3Si2", "contact_structure": "U₃Si₂ type", "contact_space_group": "P4/mbm", "spin": "none, so any magnetic order is left out", "terminating_element": null, "segregated_element": null, "method": "Periodic cells of alternating semiconductor and contact, each with two interfaces and its own orientation of the contact, which takes the strain. The learned potential PET-MAD chose each cell's endings and arrangement. Our DFT code then relaxed all but the semiconductor's middle in r²SCAN (PAW, 480 eV). A barrier joins r²SCAN's Fermi level to the bulk's HSE06 band edges through the electrostatic potential in that middle, with spin–orbit coupling in the valence edge. It and the interface energy are means of the cell's two interfaces. The interface energy is against the bulk semiconductor and the strained contact, whose strain energy is the learned potential's, at the chemical potentials given, which are in the middle of any range that is left free, and against the pure element for any added atoms. That with no reservoir has each cell at the potentials that favour it least, of those that the two crystals allow. A relaxation has settled once its forces are under 0.12 eV/Å and the next step promises under 0.03 eV, or once they are under 0.35 eV/Å and two steps have gained under 0.03 eV.", "check_against_measurements": {"summary": "This method failed its comparison with measurements on such contacts. Against 47 published barriers of cleanly laid contacts on III–V crystals, nearly all pure metals and two on an antimony-covered face, it was 0.30 eV off (root mean square), and 0.19 eV too low on average. The difference between two contacts on one crystal was 0.22 eV off, which is worse than the 0.17 eV of predicting none, though the difference between two semiconductors under one metal did beat that. These compounds, the ordered alloys and interface energies are unchecked. So these values are this method's, and aren't known to be a real contact's.", "properties": {}}, "notes": ["every interface is clean and at 0 K; the search lets the outer 3 to 4 Å of each crystal mix, which for a reactive metal can take up most or all of the contact, as that may be only 11 Å thick", "the search is short and can miss the lowest arrangement, and the barriers have no image lowering or band bending", "the k-mesh is shifted to leave out the zone's centre, so states at a band's very edge aren't sampled; a negative barrier means that the Fermi level lies in the band, and its size is rough", "VASP supplied the band edges' small steps from the k-mesh to the true extrema, and the spin–orbit shift"], "caution": "Some of these results are doubtful; see the notes after them.", "electron_barrier_eV": 0.3, "hole_barrier_eV": 1.04, "hse06_band_gap_eV": 1.34, "interface_energy_J_per_m2": 0.32, "interface_energy_with_no_reservoir_J_per_m2": 1.08, "values_are": "means over the cells", "cells_without_a_result": 0, "barrier_standard_error_eV": 0.14, "barrier_standard_error_is": "from the 0.14 eV by which such a contact's cells usually scatter", "chemical_potentials_against_the_elements_eV": {"In": -0.38, "P": -0.38, "Zr": -0.78, "Si": -1.17}, "cells": [{"contact_face": "(110)", "contact_strains_percent": [1.8, -2.5], "area_angstrom2": 73.9, "formula": "In35P41Si24Zr42", "electron_barrier_eV": 0.3, "hole_barrier_eV": 1.04, "interface_energy_J_per_m2": 0.32, "k_mesh": [4, 4, 1], "largest_force_eV_per_angstrom": 0.104, "relaxation_settled": true, "thickest_mixed_layer_angstrom": 2.4, "contact_atoms": 66, "contact_atoms_over_3.6_angstrom_from_the_semiconductors": 43, "structure_from_the_learned_potential": {"lattice_angstrom": [[4.174, 5.904, 0.0], [-8.349, 5.904, 0.0], [-5.857, 0.37, 42.521]], "species": ["Zr", "Si", "Zr", "Si", "Si", "Si", "Zr", "Zr", "Si", "Si", "Zr", "Zr", "Zr", "Zr", "P", "P", "Zr", "P", "Zr", "P", "P", "In", "Zr", "In", "In", "P", "P", "In", "P", "P", "In", "P", "In", "In", "In", "P", "In", "P", "In", "P", "In", "In", "In", "P", "P", "P", "In", "In", "In", "P", "P", "P", "In", "In", "In", "P", "P", "P", "In", "In", "In", "P", "P", "P", "In", "In", "In", "P", "P", "P", "In", "In", "In", "P", "P", "P", "P", "In", "P", "P", "In", "In", "P", "In", "In", "In", "P", "P", "P", "In", "P", "Zr", "Zr", "Zr", "Zr", "Zr", "P", "P", "Zr", "Zr", "Si", "Si", "Si", "Si", "Zr", "Zr", "Si", "Si", "Zr", "Zr", "Si", "Si", "Zr", "Zr", "Zr", "Zr", "Zr", "Zr", "Zr", "Zr", "Si", "Si", "Si", "Si", "Zr", "Zr", "Si", "Si", "Zr", "Zr", "Si", "Si", "Zr", "Zr", "Zr", "Zr", "Zr", "Zr", "Zr", "Zr", "Si", "Si"], "cartesian_positions_angstrom": [[-1.539, 6.582, -17.428], [-4.192, 10.669, -17.4], [-3.574, 3.619, -17.386], [-6.253, 7.749, -17.355], [-2.12, 9.251, -17.322], [-4.252, 6.284, -17.306], [1.411, 4.511, -17.23], [-0.682, 1.557, -17.046], [0.862, 7.013, -16.197], [-1.108, 4.175, -16.142], [-4.165, 8.53, -15.62], [-6.426, 5.55, -15.58], [-2.996, 5.511, -14.73], [-0.938, 8.398, -14.698], [0.021, 1.18, -14.528], [-5.025, 6.904, -13.93], [1.824, 6.43, -13.709], [-2.872, 9.745, -13.48], [-0.654, 3.407, -13.478], [-0.776, 6.078, -13.448], [-3.261, 3.428, -13.212], [2.423, 3.483, -13.156], [-5.116, 5.094, -12.207], [-2.884, 7.379, -11.984], [-4.269, 11.597, -11.547], [-1.834, 1.811, -11.516], [-6.403, 7.388, -11.442], [-0.092, 6.611, -10.917], [-4.222, 4.591, -9.613], [0.104, 4.526, -9.39], [-1.921, 8.722, -9.412], [-4.105, 10.191, -9.379], [-6.257, 8.781, -9.33], [-2.092, 3.207, -9.33], [-4.2, 5.873, -7.365], [-2.057, 1.533, -7.36], [-4.188, 11.765, -7.342], [-2.078, 7.335, -7.279], [0.05, 5.929, -7.256], [-6.284, 7.332, -7.255], [-2.087, 8.855, -5.218], [-6.262, 8.855, -5.218], [-2.087, 2.952, -5.218], [-4.174, 4.428, -5.218], [-4.174, 10.331, -5.218], [0.0, 4.428, -5.218], [-4.174, 5.904, -3.131], [-4.174, 11.807, -3.131], [0.0, 5.904, -3.131], [-2.087, 7.38, -3.131], [-6.262, 7.38, -3.131], [2.087, 7.38, -3.131], [-2.087, 8.855, -1.044], [-6.262, 8.855, -1.044], [-2.087, 2.952, -1.044], [-4.174, 4.428, -1.044], [-4.174, 10.331, -1.044], [0.0, 4.428, -1.044], [-4.174, 5.904, 1.044], [-8.349, 5.904, 1.044], [0.0, 5.904, 1.044], [-2.087, 7.38, 1.044], [-6.262, 7.38, 1.044], [2.087, 7.38, 1.044], [-2.087, 8.855, 3.131], [-6.262, 8.855, 3.131], [-2.087, 2.952, 3.131], [-4.174, 4.428, 3.131], [-4.174, 10.331, 3.131], [0.0, 4.428, 3.131], [-4.174, 5.904, 5.218], [-8.349, 5.904, 5.218], [0.0, 5.904, 5.218], [-2.087, 7.38, 5.218], [-6.262, 7.38, 5.218], [2.087, 7.38, 5.218], [-4.142, 10.271, 7.247], [-2.128, 2.918, 7.28], [-0.064, 4.362, 7.289], [-4.17, 4.491, 7.311], [-2.062, 8.837, 7.389], [-6.264, 8.836, 7.399], [2.18, 6.871, 8.949], [-4.079, 6.295, 9.144], [-0.194, 5.813, 9.359], [-4.0, 11.335, 9.578], [-1.992, 7.672, 9.842], [-5.925, 7.969, 9.901], [-4.11, 4.461, 10.842], [-2.457, 2.21, 10.974], [-0.676, 4.426, 11.494], [-3.919, 8.871, 11.718], [-6.054, 5.938, 11.785], [1.338, 2.978, 12.299], [-2.712, 5.898, 12.441], [-0.776, 8.782, 12.523], [2.89, 4.976, 12.519], [-0.158, 0.926, 12.654], [0.478, 5.865, 13.444], [-1.651, 2.952, 13.595], [-4.82, 7.332, 13.729], [-2.69, 10.239, 13.819], [0.37, 8.093, 15.116], [-1.672, 5.181, 15.105], [-4.435, 4.879, 15.071], [-2.375, 7.818, 15.065], [2.426, 6.639, 15.25], [0.412, 3.704, 15.157], [-7.325, 6.897, 15.046], [-5.214, 9.853, 15.029], [-2.752, 10.319, 16.313], [-4.852, 7.375, 16.29], [-1.702, 2.955, 16.872], [0.37, 5.896, 16.898], [3.524, 5.885, 17.635], [1.435, 2.942, 17.627], [-0.672, 8.854, 17.627], [-2.758, 5.901, 17.618], [-5.88, 5.895, 18.386], [-3.792, 8.843, 18.385], [1.422, 7.382, 18.937], [-0.666, 4.42, 18.94], [-3.759, 11.038, 20.152], [-5.849, 8.086, 20.149], [-0.253, 1.917, 20.152], [1.833, 4.87, 20.148], [-1.733, 9.607, 20.154], [-3.824, 6.653, 20.15], [-3.162, 3.974, 20.163], [-1.077, 6.927, 20.165], [1.421, 7.375, 21.378], [-0.662, 4.425, 21.38], [-5.874, 5.887, 21.915], [-3.788, 8.845, 21.908], [-0.67, 8.854, 22.703], [-2.76, 5.901, 22.692], [3.502, 5.886, 22.672], [1.429, 2.956, 22.67], [-1.706, 2.944, 23.434], [0.368, 5.915, 23.446], [-2.729, 10.305, 23.981], [-4.819, 7.36, 23.965]]}, "structure_relaxed_in_r2scan": {"lattice_angstrom": [[4.174, 5.904, 0.0], [-8.349, 5.904, 0.0], [-5.763, 0.33, 42.524]], "species": ["Zr", "Si", "Zr", "Si", "Si", "Si", "Zr", "Zr", "Si", "Si", "Zr", "Zr", "Zr", "Zr", "P", "P", "Zr", "P", "Zr", "P", "P", "In", "Zr", "In", "In", "P", "P", "In", "P", "P", "In", "P", "In", "In", "In", "P", "In", "P", "In", "P", "In", "In", "In", "P", "P", "P", "In", "In", "In", "P", "P", "P", "In", "In", "In", "P", "P", "P", "In", "In", "In", "P", "P", "P", "In", "In", "In", "P", "P", "P", "In", "In", "In", "P", "P", "P", "P", "In", "P", "P", "In", "In", "P", "In", "In", "In", "P", "P", "P", "In", "P", "Zr", "Zr", "Zr", "Zr", "Zr", "P", "P", "Zr", "Zr", "Si", "Si", "Si", "Si", "Zr", "Zr", "Si", "Si", "Zr", "Zr", "Si", "Si", "Zr", "Zr", "Zr", "Zr", "Zr", "Zr", "Zr", "Zr", "Si", "Si", "Si", "Si", "Zr", "Zr", "Si", "Si", "Zr", "Zr", "Si", "Si", "Zr", "Zr", "Zr", "Zr", "Zr", "Zr", "Zr", "Zr", "Si", "Si"], "cartesian_positions_angstrom": [[-1.616, 6.606, -17.411], [-4.271, 10.673, -17.39], [-3.66, 3.643, -17.368], [-6.323, 7.762, -17.353], [-2.209, 9.27, -17.338], [-4.32, 6.296, -17.331], [1.332, 4.528, -17.244], [-0.753, 1.571, -17.037], [0.804, 7.035, -16.186], [-1.211, 4.205, -16.189], [-4.233, 8.518, -15.587], [-6.491, 5.554, -15.566], [-3.08, 5.51, -14.7], [-1.012, 8.382, -14.696], [-0.037, 1.189, -14.517], [-5.118, 6.874, -13.906], [1.799, 6.233, -13.815], [-2.973, 9.772, -13.522], [-0.883, 3.43, -13.67], [-0.843, 6.088, -13.342], [-3.456, 3.509, -12.989], [2.101, 3.255, -13.167], [-5.295, 5.096, -12.135], [-3.044, 7.424, -11.949], [-4.42, 11.53, -11.664], [-2.188, 2.041, -11.769], [-6.582, 7.295, -11.295], [-0.202, 6.616, -10.857], [-4.215, 4.622, -9.62], [0.095, 4.52, -9.374], [-1.892, 8.724, -9.384], [-4.092, 10.18, -9.43], [-6.245, 8.796, -9.285], [-2.102, 3.193, -9.371], [-4.202, 5.868, -7.37], [-2.057, 1.527, -7.38], [-4.186, 11.745, -7.375], [-2.091, 7.34, -7.257], [0.036, 5.931, -7.255], [-6.288, 7.326, -7.235], [-2.087, 8.855, -5.218], [-6.262, 8.855, -5.218], [-2.087, 2.952, -5.218], [-4.174, 4.428, -5.218], [-4.174, 10.331, -5.218], [0.0, 4.428, -5.218], [-4.174, 5.904, -3.131], [-4.174, 11.807, -3.131], [0.0, 5.904, -3.131], [-2.087, 7.38, -3.131], [-6.262, 7.38, -3.131], [2.087, 7.38, -3.131], [-2.087, 8.855, -1.044], [-6.262, 8.855, -1.044], [-2.087, 2.952, -1.044], [-4.174, 4.428, -1.044], [-4.174, 10.331, -1.044], [0.0, 4.428, -1.044], [-4.174, 5.904, 1.044], [-8.349, 5.904, 1.044], [0.0, 5.904, 1.044], [-2.087, 7.38, 1.044], [-6.262, 7.38, 1.044], [2.087, 7.38, 1.044], [-2.087, 8.855, 3.131], [-6.262, 8.855, 3.131], [-2.087, 2.952, 3.131], [-4.174, 4.428, 3.131], [-4.174, 10.331, 3.131], [0.0, 4.428, 3.131], [-4.174, 5.904, 5.218], [-8.349, 5.904, 5.218], [0.0, 5.904, 5.218], [-2.087, 7.38, 5.218], [-6.262, 7.38, 5.218], [2.087, 7.38, 5.218], [-4.152, 10.292, 7.262], [-2.138, 2.925, 7.276], [-0.061, 4.358, 7.273], [-4.172, 4.507, 7.314], [-2.066, 8.857, 7.395], [-6.261, 8.832, 7.418], [2.134, 6.904, 8.967], [-4.098, 6.316, 9.173], [-0.227, 5.819, 9.35], [-4.035, 11.39, 9.608], [-2.024, 7.691, 9.827], [-5.964, 7.974, 9.941], [-4.209, 4.458, 10.839], [-2.498, 2.295, 10.967], [-0.659, 4.449, 11.49], [-3.917, 8.834, 11.769], [-6.105, 5.937, 11.817], [1.348, 2.96, 12.367], [-2.72, 5.853, 12.48], [-0.781, 8.772, 12.6], [2.934, 4.911, 12.621], [-0.148, 0.916, 12.75], [0.509, 5.845, 13.456], [-1.643, 2.926, 13.576], [-4.831, 7.306, 13.784], [-2.692, 10.225, 13.877], [0.402, 8.058, 15.148], [-1.641, 5.153, 15.111], [-4.409, 4.846, 15.092], [-2.356, 7.792, 15.064], [2.435, 6.636, 15.265], [0.407, 3.682, 15.184], [-7.311, 6.887, 15.089], [-5.226, 9.842, 15.073], [-2.719, 10.286, 16.345], [-4.823, 7.346, 16.321], [-1.692, 2.94, 16.885], [0.381, 5.876, 16.906], [3.546, 5.87, 17.654], [1.447, 2.92, 17.653], [-0.645, 8.821, 17.656], [-2.726, 5.881, 17.639], [-5.859, 5.867, 18.398], [-3.777, 8.826, 18.4], [1.436, 7.363, 18.947], [-0.657, 4.402, 18.956], [-3.743, 11.019, 20.16], [-5.834, 8.061, 20.158], [-0.239, 1.894, 20.166], [1.853, 4.848, 20.153], [-1.714, 9.579, 20.171], [-3.802, 6.632, 20.164], [-3.151, 3.952, 20.18], [-1.061, 6.908, 20.183], [1.435, 7.346, 21.39], [-0.642, 4.403, 21.395], [-5.856, 5.866, 21.924], [-3.767, 8.821, 21.937], [-0.639, 8.832, 22.704], [-2.742, 5.868, 22.699], [3.504, 5.857, 22.678], [1.445, 2.948, 22.671], [-1.681, 2.913, 23.447], [0.387, 5.885, 23.463], [-2.727, 10.302, 23.962], [-4.819, 7.339, 23.966]]}}], "notes_on_the_results": {"notes": ["in cell 1 the two interfaces together are rich in the semiconductor's anions, as the search could choose among a face's endings and add atoms; a real contact with fewer to draw on could have another barrier", "in its cell the two crystals have mixed, so the interface isn't abrupt: the barrier there is that of the mixed layer found, and not of the contact's own crystal and face, and the interface energy includes the heat of that reaction, as far as this thin cell and short search let it go", "the search could add or remove atoms at the chemical potentials given, as if from a reservoir, and the interface energy includes what that gained; had the two crystals been their only source, with pure elements left over, the same cells would give 1.08 J/m², or less if those elements reacted in turn"]}, "run_times": ["structure search with the learned potential PET-MAD (142 atoms): 557 s on 16 vCPUs (Intel Xeon).", "r²SCAN relaxation in our DFT code (142 atoms): 398 s on 16 vCPUs (AMD EPYC).", "r²SCAN single point in our DFT code (142 atoms): 687 s on 16 vCPUs (AMD EPYC)."]}